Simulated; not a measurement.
{"formula": "Gd3CuGeS7", "space_group": "P6_3", "property": "piezoelectric response", "method": {"name": "r²SCAN, from the Berry phases and stresses of strained cells, the Born charges and the vibrations at Γ, at 0 K, with those charges from Berry phases, and with the electronic permittivity in HSE06, in its magnetic order and averaged over that order's domains", "program": "dft", "known_error": "In our tests of r²SCAN on three crystals like wurtzite, d₃₃ was 2 to 20% from the measured one, and a soft crystal's coefficients, or those whose electrons' and atoms' parts largely cancel, can be much further off; none of those tests was on a magnet."}, "notes": ["Perturbation theory here doesn't take r²SCAN with spin, so the electronic permittivity, on which k² and g rest in part, is HSE06's. In our tests HSE06's electronic permittivity was 5% below the measured one in MnO, and 7 to 25% below PBEsol+U's in four oxides.", "The coefficients are the independent ones of one structural domain, in Voigt's notation, with x along a and y in the plane of a and b. e is for a held strain, and d for a free crystal. Both change sign in the inverted crystal.", "The remaining notes are on the crystal's structure and ground state.", "The gap in r²SCAN is typically 20 to 30% too narrow, by our tests.", "r²SCAN can choose the wrong magnetic order, or give one to a crystal that really has none."], "caution": "The crystal's structure or ground state is in some doubt; see the notes after the results.", "structure": {"cell": {"a": 9.96, "c": 5.824}, "sites": [["Gd", "6c", 0.1315, 0.3573, 0], ["Cu", "2a", 0, 0, 0.0496], ["Ge", "2b", "1/3", "2/3", 0.417], ["S", "2b", "1/3", "2/3", 0.7921], ["S", "6c", 0.0961, 0.2555, 0.533], ["S", "6c", 0.1008, 0.58, 0.2601]], "relaxed_in": "r²SCAN", "starting_structure": "a calculated one from the Materials Project"}, "values": {"largest_longitudinal_e_C_per_m2": 1.67, "largest_longitudinal_d_pC_per_N": 44.9, "largest_shear_d_pC_per_N": 48.6, "size_of_hydrostatic_d_pC_per_N": 11.5, "largest_longitudinal_g_mV_m_per_N": 184, "largest_thickness_coupling_k2_percent": 18.8, "largest_shear_thickness_coupling_k2_percent": 21.0, "largest_clamped_film_e31f_C_per_m2": 1.57, "largest_harvesting_figure_GPa": 12.9, "e_C_per_m2": {"e14": 0.07, "e15": 0.24, "e31": 0.41, "e33": -1.67}, "d_pC_per_N": {"d14": 1.7, "d15": 6.1, "d31": 16.7, "d33": -44.9}, "elastic_constants_GPa": {"C11": 128, "C12": 40.7, "C13": 53.8, "C33": 77.2, "C44": 39.4}}, "ground_state": {"method": "r²SCAN", "program": "dft", "energy_above_hull_meV_per_atom": 0, "magnetic_order": "ferrimagnetic", "kind_of_order_is_decided_in_this_method": false}, "notes_on_the_results": {"notes": ["The longitudinal e is largest in size along c, at −1.67 C/m². Of that, −0.13 comes from the electrons with the atoms held, and −1.54 from the atoms' shifts, to which the vibration at 168 cm⁻¹ (63% S and 27% Gd, by kinetic energy) gives −0.79.", "A plate's most nearly longitudinal thickness vibration has a coupling k² of up to 18.8%, with the plate's normal along c. Along it, the static permittivity with the cell held is 17.6, and the stiffness against stretching is 77 GPa. A shear thickness vibration's k² is up to 21.0%, with the normal along any direction 33° from c. Its motion is along (x, y, z) = (0.74, −0.02, −0.67) if the normal lies between x and z, with an e of 0.96 C/m² in size and a stiffness at zero field of 23.5 GPa. The static permittivity along that normal is 16.6.", "In a film that its substrate holds in the plane, the transverse coefficient e₃₁,f, which is the charge on its faces for a stretch in the plane, is up to 1.57 C/m² in size, with the film's normal along c. With that normal, e₃₁,f is +1.57 C/m² for any stretch in the plane. Of the +1.57, +0.12 comes from the electrons with the atoms held, and +1.45 from the atoms' shifts. The harvesting figure e₃₁,f²/ε is up to 12.9 GPa, with the normal along c, where the film's relative permittivity is 21.6.", "In size, the largest longitudinal d is 44.9 pC/N, along c. The largest voltage coefficient g of a plate with electrodes on its faces, which is d over the free crystal's permittivity, both along its normal, is 184 mV m/N, along c. The largest shear coefficient of any cut is 48.6 pC/N in size, with the field along any direction 34° from c, and the shear in a plane that contains the field. The hydrostatic coefficient, which is the polarisation that an equal pressure on all sides gives, is 11.5 pC/N in size. For a field along the polar axis, in whichever sense gives the larger result, the least of the three principal strain coefficients is −16.7 pC/N.", "For comparison, the crystal was relaxed again and calculated wholly in PBEsol. Its volume there is 4.3% smaller. Its gap on the k-mesh is then 1.23 eV. That gives a largest longitudinal e of 1.10 C/m² and d of 19.2 pC/N. That relaxation, and any run in PBEsol with phonons or Berry phases, count in this record's times, but not in its values.", "The remaining notes are on the crystal's structure and ground state.", "The magnetic order is undecided, since the lowest states are too close to rank with confidence."]}, "run_times": {"this_property": ["r²SCAN finite-difference Γ-point phonons with their ground state (24 atoms, 45 k-points, spin-polarised): 55 min on 16 vCPUs (Intel Xeon).", "r²SCAN single point with Berry-phase polarisation, 82 runs (24 atoms, 45 k-points, spin-polarised): 28 s to 2.0 min each on 16 vCPUs, summing to 92 min.", "HSE06 single point (24 atoms, 12 k-points, spin-polarised): 2.2 min on 16 vCPUs (Intel Xeon).", "HSE06 DFPT permittivity and Born charges with their ground state (24 atoms, 12 k-points, further k-points of its own for the field's response, spin-polarised): 37 min on 32 vCPUs (Intel Xeon).", "PBEsol single point (24 atoms, 36 k-points, spin-polarised): 69 s on 4 vCPUs (AMD EPYC).", "PBEsol single point (24 atoms, 112 k-points, spin-polarised): 56 s on 16 vCPUs (AMD EPYC).", "PBEsol relaxation (24 atoms, 36 k-points, spin-polarised, 6 steps): 36 s on 16 vCPUs (AMD EPYC).", "PBEsol single point with band energies, 2 runs (24 atoms, 112 k-points, spin-polarised): 70 s (bands at 25 k-points) and 2.2 min (bands at 116 k-points) on 16 vCPUs (AMD EPYC).", "PBEsol DFPT Γ-point phonons, permittivity and Born charges with their ground state (24 atoms, 96 k-points, further k-points of its own for the field's response, spin-polarised): 35 min on 16 vCPUs (Intel Xeon).", "PBEsol single point with Berry-phase polarisation, 9 runs (24 atoms, 96 k-points, spin-polarised): 53 s to 2.1 min each on 16 vCPUs (Intel Xeon), summing to 13 min.", "Together these used 74 vCPU-hours."]}}